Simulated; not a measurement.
{"formula": "TmV6Sn6", "space_group": "P6/mmm", "property": "optical response and colour of a metal", "method": {"name": "r²SCAN", "program": "our DFT code", "known_error": "In our tests on 21 metals, its reflectance near 633 nm missed the measured one by 4 percentage points in the median, but by 19 to 28 in copper, TiN and AuAl₂, and in an earlier test by 38 in VN."}, "notes": ["The spectrum is that of independent particles, without local fields or spin–orbit coupling. The free electrons' damping isn't calculated, but taken as 0.1 eV. The transitions between bands are smeared by 0.1 eV, and their lifetimes, which would smooth peaks and dips, are left out.", "A reflectance is a flat surface's at normal incidence, and the colour is that of its mirror reflection in daylight. They and ε are means over polarisations. The film is free-standing and has that mean ε, and the sunlight is AM1.5G. The sphere is far smaller than the wavelength, and a value for a range is a mean over photon energy.", "The 4f electrons of Tm are held in the core, so every transition from or to them is missing.", "The lowest plasmon is taken as the first energy at which ε₁ rises through zero with an ε₂ under 2, or under 5 if that zero is sharp. The strongest peak of energy loss can lie far higher. Over 8 eV ε₁ often grazes zero, so the plasmon can be many eV wide, and another zero could have counted. Its energy hasn't been tested against measurement.", "The remaining notes are on the crystal's structure and ground state.", "Tm is calculated as trivalent, with its 4f electrons held in the core, so their moment and levels are left out. Its PAW file is pslibrary's, regenerated with an added f projector that was set by agreement with VASP.", "The ground state's values with spin–orbit coupling are our DFT code's without it, plus the changes that VASP finds in r²SCAN, since our DFT code can't add it with our PAW files that hold 4f electrons in the core."], "structure": {"cell": {"a": 5.462, "c": 9.206}, "sites": [["Tm", "1a", 0, 0, 0], ["V", "6i", 0.5, 0, 0.2481], ["Sn", "2c", "1/3", "2/3", 0], ["Sn", "2d", "1/3", "2/3", 0.5], ["Sn", "2e", 0, 0, 0.3275]], "relaxed_in": "r²SCAN", "starting_structure": "a calculated one from the Open Quantum Materials Database"}, "values": {"unscreened_plasma_energy_of_free_electrons_eV": 2.05, "least_unscreened_plasma_energy_over_polarisations_eV": 1.83, "polarisation_of_plasmon_and_onset": "across c", "lowest_plasmon_eV": 16.87, "interband_onset_eV": null, "reflectance_percent": {"450 nm": 42, "550 nm": 45, "633 nm": 47, "650 nm": 48}, "permittivity_at_633_nm": {"ε1": 2.7, "ε2": 17}, "interband_ε2": {"0.5 eV": 77, "0.75 eV": 43, "1 eV": 40, "1.25 eV": 29, "1.5 eV": 22, "2 eV": 16, "3 eV": 14, "5 eV": 14}, "colour_CIELAB": {"L*": 73, "a*": 2, "b*": 3, "C*": 3}, "sunlight_absorbed_by_an_opaque_piece_percent": 47, "daylight_through_a_10_nm_film_percent": 30, "width_of_hyperbolic_range_eV": 0.0, "absorption_of_a_small_sphere_in_water_um2_per_um3": {"400 to 700 nm": 14, "700 to 1350 nm": 5.6}, "mean_interband_ε2_from_800_to_2500_nm": 38}, "ground_state": {"method": "r²SCAN", "program": "our DFT code", "energy_above_hull_meV_per_atom": 0, "magnetic_order_without_4f_moments": "none"}, "notes_on_the_results": {"notes": ["The free electrons' plasma energy is 2.05 eV (2.2 across c and 1.8 along c). The plasmon is given for light polarised across c, where the crystal conducts best. That polarisation's ε₁ first rises through zero at 0.21 eV, but with an ε₂ of 147 that is too damped to count as a plasmon. The lowest zero that is sharp, or has little loss, is the plasmon at 16.87 eV.", "Up to 8 eV, the mean ε₂ of the transitions between bands has a local peak of 17 at 4.4 eV. For light polarised across c, the ε₂ of the transitions between bands is already over 1 at 0.3 eV, the lowest energy that is looked at, so no onset is given. A clear window, in which it stays under 1 just above the plasmon, is looked for only where the plasmon lies under 5 eV.", "At 633 nm, by axis, ε is 3.6 + 14i across c and 0.91 + 22i along c. Depending on the polarisation, it reflects 44% across c and 55% along c, a contrast of 11 points.", "The absorption of a small sphere of it in water has no strong, clear peak between 0.5 and 5 eV, but rises to 37 μm² per μm³ by 5 eV. The sphere's plasmon needs ε₁ near −3.5 and a small ε₂.", "From 0.98 eV to 1.46 eV, ε₁ is negative for one polarisation and positive for another, and that is the widest of several such stretches. But to count as hyperbolic it has to be larger in size than ε₂ in both, and no such range is 0.05 eV wide. Within that stretch it comes nearest at 1.15 eV, where ε is −4.1 + 31i across c and 5.3 + 38i along c."]}, "run_times": {"this_property": ["Our DFT code, r²SCAN single point with independent-particle optics (13 atoms, 320 k-points, 105 empty bands): 50 min on 4 vCPUs (AMD EPYC)."]}}